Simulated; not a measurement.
{"material": "amorphous Ta₇₁Ge₅Te₂₄ oxide", "family": "optical oxide films and glasses", "design": {"base": "Ta", "second": "Te", "second_percent": 24, "third": "Ge", "third_percent": 5, "fourth": null, "fourth_percent": 0}, "nominal_atomic_percent": {"Ge": 1.49, "O": 70.19, "Ta": 21.16, "Te": 7.15}, "method": "One cell of this glass, which learned potentials quenched from the melt and DFT then relaxed. One cell's values scatter about the glass's. Springs kept the hot anions from pairing. So fast a quench leaves more disorder than a real glass has, and the composition may really crystallise or unmix. VASP then calculated the cells in r²SCAN+rVV10 at one k-point, without spin. A cell counts as relaxed if no force is over 0.15 eV/Å. A learned potential proposes how the ions follow a strain or a field, and directions in which it slides are pinned. That can leave one cell's modulus a fifth too high. The moduli are Voigt's averages, an upper bound. Neighbours are counted within 1.32 times the cation's usual distance to its three nearest anions, and their means are over the cations. The mean bond length averages each kind of bond's median. The formation energy is from the elements' crystals and molecules, whose runs had their own cutoff and k-meshes, with no correction. The electrons' responses are plain r²SCAN's. The spectrum is of independent electrons on a finer mesh, with the empty bands raised by HSE06's shift. Tauc's line is fitted where α is 30,000 to 200,000 per cm, and no gap is given where it ends well below the cells' lowest transitions. The index is at 633 nm, from ε∞ in a finite field, with that spectrum's dispersion.", "check_against_measurements": {"summary": "Against measurements on dense films and bulk glasses of oxides and oxynitrides, this method's mean error, and its root-mean-square error in a change, were: density 1% low and 5% (45 cases); Young's modulus 18% low and 21% (29 cases); index 1% high and 3% (34 cases); dielectric constant κ 3% low and 37% (76 cases); Tauc gap 13% low and 23% (31 cases, and 1 with no value). Over amorphous materials of all sorts, they were 1% high and 2% for 50 bond lengths, and 1% high and 13% for 53 coordination numbers. No formation energy or thermal conductivity was compared.", "properties": {"density": {"bar": "met", "least_change_taken_as_resolved": "12%"}, "Young's modulus": {"bar": "missed, with an error in a change of 21% (23% among films), against a bar of 11% and 64% for predicting no change", "least_change_taken_as_resolved": "26%"}, "refractive index": {"bar": "missed, with an error in a change of 4.1% among films, against a bar of 3.5% and 19% for predicting no change", "least_change_taken_as_resolved": "7%"}, "dielectric constant κ": {"bar": "missed, with an error in a change of 37% (45% among films), against a bar of 15% and 90% for predicting no change", "least_change_taken_as_resolved": "57%"}, "Tauc gap": {"bar": "missed, with an error in a change of 23%, against a bar of 9% and 39% for predicting no change", "least_change_taken_as_resolved": "26%"}, "mean bond length": {"bar": "missed, with an error in a change of 2.7% among films, against a bar of 2% and 22% for predicting no change", "least_change_taken_as_resolved": "4%"}, "mean coordination number": {"bar": "missed, with an error in a change of 13% (15% among films), against a bar of 10% and 69% for predicting no change", "least_change_taken_as_resolved": "17%"}}}, "atoms_in_the_cell": {"Ge": 2, "O": 68, "Ta": 20, "Te": 7}, "density_g_per_cm3": 6.626, "youngs_modulus_gpa": 76.309, "mean_coordination": 5.172, "mean_bond_length_angstrom": 1.94, "formation_energy_ev_per_atom": -2.496, "static_dielectric_constant": 16.683, "refractive_index": 2.053, "tauc_gap_ev": 4.427, "bulk_modulus_gpa": 56.033, "shear_modulus_gpa": 29.972, "electronic_dielectric_constant": 4.036, "hse06_gap_between_levels_at_gamma_ev": 4.283, "failures": [], "structure_from_the_learned_potential": {"cubic_cell_side_angstrom": 11.308, "positions_angstrom": {"Ge": [[4.676, 11.212, 3.207], [1.012, 0.691, 7.682]], "O": [[3.714, 3.893, 3.215], [0.015, 6.776, 7.301], [10.203, 7.312, 4.769], [8.843, 7.335, 6.9], [2.884, 6.202, 9.749], [9.416, 9.723, 11.148], [0.408, 4.826, 9.286], [2.606, 3.485, 10.524], [4.912, 10.734, 6.488], [0.254, 9.739, 1.168], [9.198, 10.023, 7.206], [1.256, 3.492, 3.05], [3.284, 10.538, 2.12], [10.796, 9.819, 5.046], [5.875, 5.156, 2.243], [5.882, 1.802, 6.431], [8.177, 0.531, 0.818], [5.43, 0.547, 1.646], [11.272, 0.914, 0.611], [9.299, 4.933, 4.477], [8.632, 1.25, 5.951], [4.996, 6.787, 11.244], [1.089, 0.179, 3.167], [7.913, 9.279, 4.611], [9.292, 4.548, 7.169], [4.92, 6.69, 4.211], [6.582, 3.554, 4.304], [4.374, 9.452, 8.783], [10.055, 7.836, 9.449], [7.63, 6.792, 4.104], [11.183, 0.775, 6.314], [8.021, 5.795, 9.011], [4.602, 4.614, 5.946], [9.69, 11.153, 2.982], [4.73, 7.04, 7.715], [0.572, 3.878, 0.636], [3.804, 0.835, 4.391], [7.745, 7.54, 10.935], [4.517, 1.241, 8.505], [4.418, 3.417, 0.739], [7.757, 0.465, 8.501], [4.639, 4.414, 9.058], [9.662, 2.372, 8.437], [5.201, 9.609, 3.635], [7.02, 3.044, 8.552], [6.324, 2.139, 10.866], [2.22, 5.686, 7.415], [2.855, 5.343, 1.015], [1.011, 7.828, 10.639], [6.466, 0.624, 3.928], [11.039, 0.13, 8.727], [6.057, 10.961, 10.336], [9.673, 3.32, 2.239], [8.363, 5.636, 1.62], [9.192, 3.804, 10.676], [10.492, 2.104, 4.34], [1.586, 2.305, 8.164], [6.469, 7.89, 2.143], [9.732, 8.003, 1.966], [10.394, 6.29, 0.118], [2.392, 11.115, 7.127], [10.842, 5.538, 2.588], [2.287, 10.506, 10.736], [6.38, 4.746, 11.131], [0.281, 4.675, 5.435], [2.019, 8.378, 8.484], [2.42, 1.657, 1.192], [5.887, 8.474, 6.088]], "Ta": [[8.585, 3.935, 8.843], [1.111, 6.597, 8.799], [9.984, 11.051, 1.105], [10.58, 8.166, 0.124], [10.854, 3.837, 3.788], [6.207, 1.332, 9.199], [9.258, 6.599, 3.121], [2.446, 3.568, 1.587], [7.063, 1.867, 5.065], [5.097, 4.794, 4.004], [4.074, 5.165, 10.82], [6.22, 8.137, 4.208], [10.996, 0.261, 4.308], [4.034, 5.364, 7.566], [9.433, 0.623, 7.636], [10.2, 5.756, 6.091], [9.292, 8.875, 5.729], [6.697, 6.598, 0.862], [1.805, 11.193, 1.242], [10.102, 4.552, 0.868]], "Te": [[3.923, 1.053, 6.482], [6.663, 10.678, 0.763], [4.196, 8.914, 6.927], [0.901, 3.057, 9.887], [6.285, 3.319, 1.086], [8.238, 7.667, 8.927], [2.975, 8.802, 10.105]]}}, "structure_relaxed_by_dft": {"cubic_cell_side_angstrom": 11.292, "positions_angstrom": {"Ge": [[4.657, 11.184, 3.208], [1.036, 0.684, 7.69]], "O": [[3.741, 3.861, 3.231], [11.286, 6.799, 7.317], [10.201, 7.327, 4.755], [8.791, 7.288, 6.867], [2.926, 6.134, 9.683], [9.352, 9.758, 11.132], [0.442, 4.81, 9.258], [2.61, 3.468, 10.508], [4.907, 10.73, 6.46], [0.242, 9.749, 1.121], [9.13, 9.952, 7.257], [1.257, 3.508, 3.073], [3.241, 10.524, 2.131], [10.756, 9.827, 5.076], [5.87, 5.157, 2.256], [5.901, 1.782, 6.35], [8.124, 0.549, 0.847], [5.394, 0.492, 1.612], [11.238, 0.948, 0.61], [9.275, 4.959, 4.476], [8.639, 1.096, 5.91], [4.979, 6.745, 11.242], [1.037, 0.188, 3.155], [7.906, 9.286, 4.58], [9.278, 4.538, 7.172], [4.929, 6.674, 4.248], [6.606, 3.525, 4.282], [4.38, 9.469, 8.748], [9.893, 7.888, 9.425], [7.629, 6.78, 4.115], [11.174, 0.784, 6.33], [7.975, 5.776, 9.02], [4.658, 4.606, 5.976], [9.63, 11.157, 3.0], [4.772, 7.048, 7.727], [0.583, 3.896, 0.646], [3.781, 0.824, 4.4], [7.664, 7.563, 10.895], [4.532, 1.234, 8.474], [4.433, 3.382, 0.755], [7.74, 0.457, 8.507], [4.69, 4.376, 9.052], [9.625, 2.342, 8.405], [5.161, 9.566, 3.637], [6.995, 3.017, 8.528], [6.365, 2.14, 10.885], [2.246, 5.702, 7.333], [2.859, 5.322, 1.006], [0.97, 7.819, 10.526], [6.425, 0.604, 3.87], [11.039, 0.085, 8.727], [6.045, 10.914, 10.352], [9.665, 3.342, 2.245], [8.36, 5.642, 1.612], [9.207, 3.785, 10.653], [10.447, 2.134, 4.368], [1.603, 2.307, 8.171], [6.485, 7.877, 2.159], [9.701, 8.039, 1.92], [10.355, 6.307, 0.09], [2.421, 11.107, 7.113], [10.823, 5.562, 2.591], [2.284, 10.521, 10.679], [6.402, 4.714, 11.146], [0.281, 4.695, 5.446], [2.069, 8.371, 8.444], [2.406, 1.665, 1.191], [5.925, 8.496, 6.11]], "Ta": [[8.56, 3.909, 8.831], [1.174, 6.56, 8.745], [9.943, 11.069, 1.116], [10.53, 8.186, 0.053], [10.837, 3.861, 3.809], [6.203, 1.305, 9.223], [9.256, 6.641, 3.1], [2.457, 3.567, 1.618], [7.104, 1.814, 5.006], [5.123, 4.772, 4.032], [4.098, 5.107, 10.8], [6.219, 8.119, 4.215], [10.943, 0.282, 4.322], [4.067, 5.372, 7.587], [9.434, 0.574, 7.635], [10.162, 5.772, 6.095], [9.258, 8.859, 5.734], [6.681, 6.575, 0.872], [1.78, 11.18, 1.231], [10.095, 4.566, 0.862]], "Te": [[3.94, 1.072, 6.46], [6.663, 10.626, 0.784], [4.217, 8.922, 6.893], [0.907, 3.043, 9.882], [6.288, 3.295, 1.118], [8.107, 7.647, 8.895], [2.992, 8.837, 10.058]]}}, "run_times": ["melt and quench on the learned potential PET-MAD-S 1.6 (with VASP's single points, to correct its pressure), 6 runs (97 to 104 atoms): 4,640 to 14,236 s each on 4 vCPUs (Intel Xeon).", "r²SCAN+rVV10 relaxation in VASP, 6 runs (97 to 104 atoms): 920 to 3,133 s each on 16 vCPUs (AMD EPYC, Intel Xeon).", "r²SCAN response to a field in VASP, 4 runs (97 to 101 atoms): 2,239 to 4,932 s each on 16 vCPUs (AMD EPYC).", "r²SCAN+rVV10 force constants in VASP, 4 runs (97 to 101 atoms): 1,200 to 1,359 s each on 16 vCPUs (AMD EPYC, Intel Xeon).", "r²SCAN+rVV10 elastic constants in VASP, 6 runs (97 to 104 atoms): 1,432 to 3,602 s each on 16 vCPUs (AMD EPYC, Intel Xeon).", "HSE06 levels in VASP, 4 runs (97 to 101 atoms): 264 to 399 s each on 16 vCPUs (AMD EPYC).", "r²SCAN optical spectrum in VASP, 4 runs (97 to 101 atoms): 607 to 1,563 s each on 16 vCPUs (AMD EPYC).", "r²SCAN response to a field in VASP (again, by damped steps, as the Born charges had missed their sum rule), 2 runs (97 to 101 atoms): 4,685 to 6,623 s each on 16 vCPUs (AMD EPYC)."]}